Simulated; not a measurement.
{"title": "Co-reactant's ligand exchange, on β-Si₃N₄(0001) with 6.0 NH₂ and 6.0 NH per nm²: first SiH₂(NHtBu)₂ binds at N–H and loses NHtBu as tBuNH₂; and in this step N₂H₄ replaces the grafted group's NHtBu with NHNH₂, releasing tBuNH₂", "sort": "co-reactant's ligand exchange", "process": "Steps of this sort occur in a co-reactant's half-cycle of atomic layer deposition. These molecules and this surface are one of many combinations that were calculated for comparison, and need not be a working process.", "equation": "N–SiH₂(NHtBu)* + N₂H₄ → N–SiH₂(NHNH₂)* + tBuNH₂", "notation": "A star marks what is bound to the surface. The atoms before a grafted atom count the surface's hydrogens that its ligands have taken, and it may be bonded to more. NHtBu is tert-butylamido.", "surface": "β-Si₃N₄(0001) with 6.0 NH₂ and 6.0 NH per nm², carrying the product of N–H* + SiH₂(NHtBu)₂ → N–SiH₂(NHtBu)* + tBuNH₂. Its Si atom is bonded to one NH of the face's own", "molecules": ["SiH₂(NHtBu)₂, bis(tert-butylamino)silane (BTBAS)", "N₂H₄, hydrazine", "tBuNH₂, tert-butylamine"], "series": [{"series": "on several surfaces: first SiH₂(NHtBu)₂ binds at X–H and loses NHtBu as tBuNH₂; and in this step N₂H₄ replaces the grafted group's NHtBu with NHNH₂, releasing tBuNH₂", "what_changes": "the surface", "here": "β-Si₃N₄(0001) with 6.0 NH₂ and 6.0 NH per nm²"}, {"series": "on β-Si₃N₄(0001) with 6.0 NH₂ and 6.0 NH per nm²: first SiH₂L₂ binds at N–H and loses L as HL; and in this step N₂H₄ replaces the grafted group's L with NHNH₂, releasing HL", "what_changes": "the ligand L", "here": "NHtBu"}, {"series": "on β-Si₃N₄(0001) with 6.0 NH₂ and 6.0 NH per nm²: first SiH₂(NHtBu)₂ binds at N–H and loses NHtBu as tBuNH₂; and in this step HY replaces the grafted group's NHtBu with Y, releasing tBuNH₂", "what_changes": "the molecule HY", "here": "N₂H₄"}], "method": {"slab": "The slab was cut from the bulk crystal, with five atomic planes. Its lowest layers are held at the bulk's places, and their cut bonds are capped with H. Its top was annealed with the learned potential PET-MAD-S 1.6, and r²SCAN+rVV10 then chose among several forms. The cell has r²SCAN+rVV10's own lattice constants. The crystal's own narrow channels run straight through the slab, to its held back. For this record DFT relaxed all but the 60 held atoms of the slab's 176 (Si₄₆C₄H₅₆N₇₀), in a periodic cell of 13.16 by 13.16 Å at 120° (1.50 nm²) that is 27.5 Å high. Any DFT that went into making the slab beforehand, as for its lattice constants, was done in our DFT code, another plane-wave PAW code.", "dft": "Plane-wave PAW DFT in VASP 6.6.1, with a cutoff of 500 eV, the Γ point alone, Gaussian smearing of 0.01 eV and a dipole correction. Each gas is one molecule in a box, at the same cutoff. The PAW datasets are VASP's C_GW_new, H_GW, N_GW_new and Si, whose projectors are applied in real space on slabs. Structures were converged on r²SCAN+rVV10's own forces, to 0.03 eV/Å unless a doubt says otherwise, by our optimiser, in which a learned potential only chooses the next point. Each energy is then a single point from a fresh start, with its total moment held at a whole number. Where a closed shell on a slab had orbitals that polarise easily, or a narrow gap, a start with opposed moments was tried too, and a triplet if that won, if the gap was narrow or, in r²SCAN+rVV10, if one atom had filled and empty levels close together. A molecule with a small gap was tried at other total moments. Other methods began from r²SCAN+rVV10's moments, and on a slab kept an open shell's total. The lowest state is given, and that search can miss a lower one. The values in HSE06-D3(BJ), rev-vdW-DF2 and RPBE are such single points on r²SCAN+rVV10's structures, and not those methods' own minima or saddles. RPBE has no dispersion term, so can put a state that dispersion binds, as it does a large adsorbed molecule, far too high. Short launches in RPBE start each run, seed its spins, and print the charges of r²SCAN+rVV10's orbitals, which they then hold still. Their energies and forces, of which VASP can warn, aren't used.", "search": "Paths were searched with the potential PET-MAD (PET-MAD-S 1.6, learned from r²SCAN without spin), with D3(BJ) added. From 2 choices of reacting atoms it relaxed 205 poses with the bonds half made, tried to climb from 32 of them to saddles, and drove the bonds from 20 other starts, and found 46 paths, repeats included. The choices were of these sorts: at the grafted Si, with the molecule's hydrogen going straight to the NHtBu; at the grafted Si, with the molecule's proton passed on by an NH bonded to two Si. A second learned potential made 148 further searches for saddles and relaxed 200 poses of the adsorbed gas. The path that is given began as the second potential's proposal. 10 of the lowest paths were then tried in DFT. The record gives one that runs downhill from the gas if there is one, and otherwise the lowest, preferring those without side reactions. Each saddle has a negative curvature in DFT, and was followed down on both sides. A lower path, or another reaction altogether, may exist. Any barrier between the gas and the path's start wasn't searched for in DFT.", "clusters": "A value “on a cluster” is the slab's in HSE06-D3(BJ), plus the named method's less HSE06-D3(BJ)'s on C4H18N4Si, which is cut from each structure around the reacting atoms, with H on its 1 cut bonds. A gas is its own cluster. Those runs are PySCF's, all-electron and scalar-relativistic (X2C), with density fitting and no counterpoise correction. The functionals are in x2c-TZVPPall with added diffuse functions, and the VV10 and rVV10 terms are evaluated on densities that were converged without them. CCSD(T) is on restricted Hartree–Fock orbitals in x2c-TZVPPall, with a frozen core, and without the empty natural orbitals that MP2 and HSE06 hardly fill. MP2 adds those orbitals and the step to x2c-QZVPPall with diffuse functions, without extrapolating. Whatever the cluster leaves out, such as most of a molecule's binding by dispersion, stays the hybrid's. As a test of the cut, the change from r²SCAN+rVV10 to HSE06-D3(BJ) in the barrier differs by 0.03 eV between cluster and slab, or 3% of that value. In six other cases, ωB97M-V's values on a cluster lay a mean 0.07 eV (6%) from its values on the whole slab in our DFT code, mostly binding more, and 0.19 eV (25%) for one adsorption.", "zero_point_terms": "They are harmonic, from the vibrations of 14 atoms at and around the reacting bonds, with all the others held. Each is for r²SCAN+rVV10's own states, and needn't suit a method whose value is between others. None is given for a value whose free molecule isn't wholly among those atoms. DFT's are from central differences of 0.03 Å, which soften the turning of an X–H, so that a free H₂'s or HF's reads up to about 200i cm⁻¹. "}, "known_errors": ["This sort of step missed our check against measurements. Against 4 measured apparent activation energies, of silanes with silica's OH and of water with Al–CH₃, with zero-point terms added, r²SCAN+rVV10 was off by 0.27 eV on average (31% of their mean size), and too low in 2. On the same structures the error was 0.26 eV (30%) in HSE06-D3(BJ), 0.28 eV (33%) in rev-vdW-DF2, 0.48 eV (56%) in RPBE. Of 5 differences over 0.3 eV between those cases, r²SCAN+rVV10 had the right sign in 3, and was off by 0.45 eV (55%) on average. One reference was measured in supercritical CO₂, and one is our slope through two measured rates. No barrier of a metal precursor, or on a nitride, was checked. As a rough test of energies, one molecule's ligand exchanges in r²SCAN+rVV10 released this share of a whole cycle's measured heat, which includes the film's condensation: 72% for Al₂O₃. These checks, and any counts of repeated searches, are from calculations in our DFT code, another code. On our DFT code's structures for 81 cases, VASP's barriers and energies differed from that code's by a mean 0.016 eV in r²SCAN+rVV10 (1.4% of their mean size), by 0.009 eV or less in HSE06-D3(BJ) and RPBE (under 1%), and by 0.031 eV in rev-vdW-DF2 (3%). In the 38 quickest of 64 cases that were repeated whole, r²SCAN+rVV10's values differed by a median 0.013 eV (1%). But three of those searches ended with another path or site, and had values up to fourfold, or 1.5 eV, apart.", "In 97 random steps of this kind, searched with one potential, a second search with twice the tries found a path more than 0.1 eV lower, or one with no barrier, in 16, where barriers averaged 0.9 eV. Three slower ones hadn't ended, and neither search can find a mechanism that wasn't among its routes.", "In our DFT code, a finer k-mesh moved barriers and reaction energies by under 0.01 eV on average (under 1%), and by 0.17 eV at most.", "Energies are electronic ones, extrapolated to no smearing, with no zero-point, thermal or entropy terms and no spin–orbit coupling. They hold for this slab and coverage, and the slab's size wasn't varied for this case."], "reacting_bonds": {"site_and_mechanism": "at the grafted Si, with the molecule's hydrogen going straight to the NHtBu", "bonds_to_form": ["H179–N166", "Si159–N177"], "bonds_to_break": ["N177–H179"], "bonds_free_to_break_or_stay": ["Si159–N166"]}, "outcome": "One saddle was found on the path.", "values": [{"quantity": "barrier", "definition": "The energy of the saddle less that of the adsorbed complex. The path itself starts 0.14 eV above the latter, and no barrier between those two was calculated.", "eV": {"r²SCAN+rVV10": 1.16, "CCSD(T) on a cluster": 1.34, "HSE06-D3(BJ)": 1.2, "rev-vdW-DF2": 1.08, "RPBE": 1.18, "ωB97M-V on a cluster": 1.33}, "agreement": "The slab's 3 methods with dispersion span 0.12 eV, or 10% of r²SCAN+rVV10's value.", "zero_point_term_to_add_eV": {"r²SCAN+rVV10": -0.08}}, {"quantity": "saddle's energy from the gas", "definition": "The energy of the saddle less that of the reactants apart. It's negative where the saddle lies below the gas's level.", "eV": {"r²SCAN+rVV10": 0.67, "CCSD(T) on a cluster": 0.89, "HSE06-D3(BJ)": 0.76, "rev-vdW-DF2": 0.65, "RPBE": 1.21, "ωB97M-V on a cluster": 0.89}, "agreement": "The slab's 3 methods with dispersion agree on the sign, and span 0.11 eV, or 16% of r²SCAN+rVV10's value. RPBE, without dispersion, has the same sign as r²SCAN+rVV10.", "zero_point_term_to_add_eV": {"r²SCAN+rVV10": -0.04}}, {"quantity": "reverse barrier", "definition": "The energy of the saddle less that of the path's end.", "eV": {"r²SCAN+rVV10": 0.94, "CCSD(T) on a cluster": 1.1, "HSE06-D3(BJ)": 0.99, "rev-vdW-DF2": 0.87, "RPBE": 1.24, "ωB97M-V on a cluster": 1.1}, "agreement": "The slab's 3 methods with dispersion span 0.12 eV, or 13% of r²SCAN+rVV10's value.", "zero_point_term_to_add_eV": {"r²SCAN+rVV10": -0.09}}, {"quantity": "largest rise", "definition": "Each method's own largest rise from one state to a later one, between the reactants and the products, among the states that it calculated. In r²SCAN+rVV10 it's from the adsorbed complex to the saddle.", "eV": {"r²SCAN+rVV10": 1.16, "CCSD(T) on a cluster": 1.34, "HSE06-D3(BJ)": 1.2, "rev-vdW-DF2": 1.08, "RPBE": 1.21, "ωB97M-V on a cluster": 1.33}, "agreement": "The slab's 3 methods with dispersion span 0.12 eV, or 10% of r²SCAN+rVV10's value.", "zero_point_term_to_add_eV": {"r²SCAN+rVV10": -0.08}}, {"quantity": "adsorption energy", "definition": "The energy of the adsorbed complex less that of the reactants apart. It's negative where the gas binds, before it reacts. Only places near the reacting sites were searched.", "eV": {"r²SCAN+rVV10": -0.49, "CCSD(T) on a cluster": -0.44, "HSE06-D3(BJ)": -0.44, "rev-vdW-DF2": -0.43, "RPBE": 0.03, "ωB97M-V on a cluster": -0.44}, "agreement": "The slab's 3 methods with dispersion agree on the sign, and span 0.06 eV, or 12% of r²SCAN+rVV10's value.", "zero_point_term_to_add_eV": {"r²SCAN+rVV10": 0.05}}, {"quantity": "reaction energy", "definition": "The energy of the products apart less that of the reactants apart. It's negative where the step releases energy. The surface after was relaxed from this path's end, and may not be in its lowest form.", "eV": {"r²SCAN+rVV10": 0.1, "CCSD(T) on a cluster": 0.15, "HSE06-D3(BJ)": 0.16, "rev-vdW-DF2": 0.1, "RPBE": -0.09, "ωB97M-V on a cluster": 0.15}, "agreement": "The slab's 3 methods with dispersion agree on the sign, and span 0.06 eV. RPBE, without dispersion, has the opposite sign to r²SCAN+rVV10."}, {"quantity": "reaction energy to the lowest product found", "definition": "The same equation's energy, to the lowest product of a separate search over sites and conformers, which a learned potential proposed and DFT relaxed. No path to that product was calculated. This case's series take this value. Its route or site, before it relaxed: at the grafted Si, with the molecule's hydrogen going straight to the NHtBu. In it Si159 is bonded to H160, H161, N134 and N177; N177 is bonded to H180, N178 and Si159.", "eV": {"r²SCAN+rVV10": -0.06, "HSE06-D3(BJ)": 0.02, "rev-vdW-DF2": -0.05, "RPBE": -0.26}, "agreement": "The slab's 3 methods with dispersion lie on both sides of zero, and span 0.08 eV. RPBE, without dispersion, has the same sign as r²SCAN+rVV10."}, {"quantity": "reaction energy before anything leaves", "definition": "The energy of the path's end less that of the reactants apart.", "eV": {"r²SCAN+rVV10": -0.27, "CCSD(T) on a cluster": -0.21, "HSE06-D3(BJ)": -0.23, "rev-vdW-DF2": -0.23, "RPBE": -0.03, "ωB97M-V on a cluster": -0.21}, "agreement": "The slab's 3 methods with dispersion agree on the sign, and span 0.04 eV, or 15% of r²SCAN+rVV10's value.", "zero_point_term_to_add_eV": {"r²SCAN+rVV10": 0.05}}, {"quantity": "desorption energy of what leaves", "definition": "The energy of the products apart less that of the path's end. It includes the surface's relaxation afterwards, and no barrier to it was searched for.", "eV": {"r²SCAN+rVV10": 0.37, "CCSD(T) on a cluster": 0.36, "HSE06-D3(BJ)": 0.38, "rev-vdW-DF2": 0.33, "RPBE": -0.07, "ωB97M-V on a cluster": 0.36}, "agreement": "The slab's 3 methods with dispersion agree on the sign, and span 0.05 eV, or 14% of r²SCAN+rVV10's value. RPBE, without dispersion, has the opposite sign to r²SCAN+rVV10."}], "rate_constants": {"about": "log₁₀ of rates in s⁻¹ over one saddle at one site, by harmonic transition-state theory. Each takes its method's energies, and r²SCAN+rVV10's quantum vibrations of the atoms that the zero-point terms cover, with those under 50 cm⁻¹ raised to that. The spread is that of the methods with dispersion. It isn't the whole error, since tunnelling, other paths, anharmonic motion and the other atoms' entropy are left out. None is given where a barrier is too low for the theory, or from a molecule that the method binds by under 3kT. They haven't been checked against measurements, and aren't rates of growth or etching.", "tables": [{"of": "From the gas over the saddle. It's for a free site and an ideal gas at 1 Torr, and holds while adsorbed molecules mostly desorb again. None is given where they would mostly fill the site.", "rates": [{"celsius": 100, "log10_per_second": {"r²SCAN+rVV10": -7.6, "CCSD(T) on a cluster": -10.6, "HSE06-D3(BJ)": -8.8, "rev-vdW-DF2": -7.2, "RPBE": -14.8, "ωB97M-V on a cluster": -10.6}, "spread_in_decades": 3.4}, {"celsius": 200, "log10_per_second": {"r²SCAN+rVV10": -5.8, "CCSD(T) on a cluster": -8.2, "HSE06-D3(BJ)": -6.7, "rev-vdW-DF2": -5.5, "RPBE": -11.5, "ωB97M-V on a cluster": -8.1}, "spread_in_decades": 2.7}, {"celsius": 300, "log10_per_second": {"r²SCAN+rVV10": -4.6, "CCSD(T) on a cluster": -6.6, "HSE06-D3(BJ)": -5.4, "rev-vdW-DF2": -4.4, "RPBE": -9.3, "ωB97M-V on a cluster": -6.5}, "spread_in_decades": 2.2}, {"celsius": 400, "log10_per_second": {"r²SCAN+rVV10": -3.7, "CCSD(T) on a cluster": -5.4, "HSE06-D3(BJ)": -4.4, "rev-vdW-DF2": -3.5, "RPBE": -7.8, "ωB97M-V on a cluster": -5.4}, "spread_in_decades": 1.9}]}, {"of": "From the adsorbed complex over the saddle. The molecule can desorb instead, so this doesn't rank gases by how readily they react.", "rates": [{"celsius": 100, "log10_per_second": {"r²SCAN+rVV10": -3.3, "CCSD(T) on a cluster": -5.6, "HSE06-D3(BJ)": -3.8, "rev-vdW-DF2": -2.1, "RPBE": null, "ωB97M-V on a cluster": -5.5}, "spread_in_decades": 3.5}, {"celsius": 200, "log10_per_second": {"r²SCAN+rVV10": -0.3, "CCSD(T) on a cluster": -2.1, "HSE06-D3(BJ)": -0.7, "rev-vdW-DF2": 0.7, "RPBE": null, "ωB97M-V on a cluster": -2.0}, "spread_in_decades": 2.8}, {"celsius": 300, "log10_per_second": {"r²SCAN+rVV10": 1.7, "CCSD(T) on a cluster": 0.2, "HSE06-D3(BJ)": 1.4, "rev-vdW-DF2": 2.5, "RPBE": null, "ωB97M-V on a cluster": 0.2}, "spread_in_decades": 2.3}, {"celsius": 400, "log10_per_second": {"r²SCAN+rVV10": 3.1, "CCSD(T) on a cluster": 1.8, "HSE06-D3(BJ)": 2.8, "rev-vdW-DF2": 3.7, "RPBE": null, "ωB97M-V on a cluster": 1.8}, "spread_in_decades": 1.9}]}, {"of": "Backwards from the path's end over the saddle. The molecule can desorb instead, so this doesn't rank gases by how readily they react.", "rates": [{"celsius": 100, "log10_per_second": {"r²SCAN+rVV10": 0.4, "CCSD(T) on a cluster": -1.8, "HSE06-D3(BJ)": -0.2, "rev-vdW-DF2": 1.3, "RPBE": null, "ωB97M-V on a cluster": -1.8}, "spread_in_decades": 3.1}, {"celsius": 200, "log10_per_second": {"r²SCAN+rVV10": 2.8, "CCSD(T) on a cluster": 1.0, "HSE06-D3(BJ)": 2.3, "rev-vdW-DF2": 3.5, "RPBE": null, "ωB97M-V on a cluster": 1.1}, "spread_in_decades": 2.5}, {"celsius": 300, "log10_per_second": {"r²SCAN+rVV10": 4.3, "CCSD(T) on a cluster": 2.9, "HSE06-D3(BJ)": 3.9, "rev-vdW-DF2": 4.9, "RPBE": null, "ωB97M-V on a cluster": 2.9}, "spread_in_decades": 2.0}, {"celsius": 400, "log10_per_second": {"r²SCAN+rVV10": 5.4, "CCSD(T) on a cluster": 4.2, "HSE06-D3(BJ)": 5.0, "rev-vdW-DF2": 5.9, "RPBE": null, "ωB97M-V on a cluster": 4.2}, "spread_in_decades": 1.7}]}]}, "notes": ["HSE06-D3(BJ)'s exact exchange is on VASP's coarser grid (PRECFOCK = Fast). "], "states": {"about": "All of these are r²SCAN+rVV10's, unless a key names another method. An atom's number is its place in the cell, and a bonded neighbour is any atom within about 1.3 times the sum of the covalent radii, which at a saddle can be a mere contact. Energies count from the surface before the step, with any arriving gas far away. An imaginary wavenumber is from DFT's curvature along a direction that the optimiser's model gave, so its size is roughly a lower limit. Stiff vibrations are the harmonic ones above 1300 cm⁻¹, of the atoms around the reacting bonds alone. A slab's gap and edges are those of the whole thin slab at its k-points, surface states and underside included, so they aren't the material's own. Where a molecule has no bound empty level, its LUMO is a state of its box. The dipole is the whole cell's, and is positive where its positive end is on top. Bader's charges are from VASP's smooth valence density, in basins that critic2 found, and in tests lay up to 0.23 e from those of our DFT code (about 6% of Si's, and 10% of H's). ", "in_order": [{"state": "the surface before the step", "is": "a minimum", "lengths_Å": {"Si159–N166": 1.71}, "stiff_vibrations_per_cm": [1385, 2138, 2162, 3381, 3543], "bonded_neighbours_Å": {"Si159": "H160 1.49, H161 1.49, N166 1.71, N134 1.71", "N166": "H176 1.01, C163 1.47, Si159 1.71"}, "bader_charges_e": {"Si159": 2.88, "N166": -1.62}, "gap_eV": {"r²SCAN+rVV10": 3.77, "HSE06-D3(BJ)": 4.18}, "band_edges_from_the_vacuum_eV": {"r²SCAN+rVV10": {"highest_filled": -4.35, "lowest_empty": -0.59}, "HSE06-D3(BJ)": {"highest_filled": -4.97, "lowest_empty": -0.79}}, "dipole_e_Å": 0.66}, {"state": "the arriving gas", "is": "a molecule of N₂H₄", "lengths_Å": {"N177–H179": 1.02}, "stiff_vibrations_per_cm": [1328, 1666, 1680, 3418, 3430, 3524, 3530], "bonded_neighbours_Å": {"N177": "H180 1.01, H179 1.02, N178 1.43", "H179": "N177 1.02"}, "bader_charges_e": {"N177": -0.81, "H179": 0.4}, "homo_lumo_gap_eV": {"r²SCAN+rVV10": 5.76, "HSE06-D3(BJ)": 6.31}}, {"state": "the adsorbed complex", "is": "a minimum off the path, the lowest that was found with the gas whole, which may lie at another site", "energy_eV": -0.49, "lengths_Å": {"N177–H179": 1.02, "N178–H149": 2.36, "N177–H176": 2.49}, "bonded_neighbours_Å": {"H149": "N143 1.02", "H176": "N166 1.01", "N177": "H180 1.02, H179 1.02, N178 1.44", "N178": "H181 1.01, H182 1.02, N177 1.44", "H179": "N177 1.02"}, "bader_charges_e": {"H149": 0.46, "H176": 0.44, "N177": -0.81, "N178": -0.82, "H179": 0.4, "sum over the atoms from the gas": 0.0}, "gap_eV": {"r²SCAN+rVV10": 3.8, "HSE06-D3(BJ)": 4.27}, "dipole_e_Å": 0.53}, {"state": "the path's start", "is": "a minimum", "energy_eV": -0.35, "lengths_Å": {"H179–N166": 2.31, "Si159–N177": 3.03, "N177–H179": 1.02, "Si159–N166": 1.73}}, {"state": "the saddle", "is": "a saddle", "energy_eV": 0.67, "lengths_Å": {"H179–N166": 1.24, "Si159–N177": 2.06, "N177–H179": 1.37, "Si159–N166": 1.88}, "angles_deg": {"N177–H179–N166": 134, "Si159–N166–H179": 80, "H179–N177–Si159": 70, "N166–Si159–N177": 75}, "imaginary_wavenumber_per_cm": 1194, "bonded_neighbours_Å": {"Si159": "H161 1.51, H160 1.53, N134 1.72, N166 1.88, N177 2.06", "N166": "H176 1.03, H179 1.24, C163 1.49, Si159 1.88", "N177": "H180 1.02, N178 1.44, Si159 2.06", "H179": "N166 1.24"}, "bader_charges_e": {"Si159": 2.88, "N166": -1.49, "N177": -1.03, "H179": 0.5}, "gap_eV": {"r²SCAN+rVV10": 3.79, "HSE06-D3(BJ)": 4.23}, "dipole_e_Å": 0.63}, {"state": "the path's end", "is": "a minimum", "energy_eV": -0.27, "lengths_Å": {"H179–N166": 1.02, "Si159–N177": 1.72, "N177–H179": 3.45, "Si159–N166": 3.59}, "bonded_neighbours_Å": {"Si159": "H160 1.49, H161 1.49, N177 1.72, N134 1.72", "N166": "H179 1.02, H176 1.02, C163 1.47", "N177": "H180 1.02, N178 1.44, Si159 1.72", "H179": "N166 1.02"}, "bader_charges_e": {"Si159": 2.87, "N166": -1.18, "N177": -1.26, "H179": 0.42}, "gap_eV": {"r²SCAN+rVV10": 3.8, "HSE06-D3(BJ)": 4.33}, "dipole_e_Å": 0.34}, {"state": "the surface after the step", "is": "a minimum", "lengths_Å": {"Si159–N177": 1.73}, "bonded_neighbours_Å": {"Si159": "H161 1.49, H160 1.49, N134 1.71, N177 1.73", "N177": "H180 1.01, N178 1.44, Si159 1.73"}, "bader_charges_e": {"Si159": 2.87, "N177": -1.21}, "gap_eV": {"r²SCAN+rVV10": 3.91, "HSE06-D3(BJ)": 4.37}, "band_edges_from_the_vacuum_eV": {"r²SCAN+rVV10": {"highest_filled": -4.61, "lowest_empty": -0.7}, "HSE06-D3(BJ)": {"highest_filled": -5.22, "lowest_empty": -0.85}}, "dipole_e_Å": 0.45}, {"state": "the leaving gas", "is": "a molecule of C₄H₁₁N", "lengths_Å": {"H179–N166": 1.02}, "stiff_vibrations_per_cm": [1637, 3435, 3516], "bonded_neighbours_Å": {"N166": "H179 1.02, H176 1.02, C163 1.47", "H179": "N166 1.02"}, "bader_charges_e": {"N166": -1.18, "H179": 0.4}, "homo_lumo_gap_eV": {"r²SCAN+rVV10": 5.46, "HSE06-D3(BJ)": 5.94}}]}, "structures": {"about": "Positions in Å of the reacting groups and the atoms that hold them, with the vacuum along +z. The slab is periodic in its plane, so two bonded atoms may be printed a cell apart. The minima and saddles are r²SCAN+rVV10's.", "the path's start": "N134 1.99 8.99 14.47; Si159 2.00 9.60 16.07; H160 1.03 10.74 16.14; H161 1.49 8.61 17.06; C162 3.13 11.78 18.32; C163 3.99 10.59 17.87; C164 3.86 9.46 18.90; C165 5.45 11.03 17.79; N166 3.60 10.10 16.54; H167 3.19 12.59 17.57; H168 2.08 11.49 18.42; H169 3.46 12.18 19.28; H170 4.15 9.82 19.89; H171 2.84 9.08 18.95; H172 4.52 8.63 18.63; H173 5.57 11.83 17.06; H174 6.08 10.19 17.48; H175 5.81 11.39 18.76; H176 4.00 10.71 15.83; N177 3.59 7.01 16.20; N178 3.37 5.94 17.12; H179 4.03 7.83 16.62; H180 4.17 6.66 15.45; H181 2.49 6.13 17.60; H182 4.09 5.91 17.84", "the saddle": "N134 2.02 8.91 14.41; Si159 2.22 9.25 16.09; H160 1.48 10.58 16.12; H161 1.43 8.59 17.19; C162 3.27 11.71 18.23; C163 4.20 10.54 17.91; C164 4.05 9.45 18.98; C165 5.65 11.02 17.87; N166 3.88 9.95 16.58; H167 3.33 12.47 17.45; H168 2.23 11.37 18.30; H169 3.55 12.17 19.18; H170 4.27 9.86 19.96; H171 3.03 9.05 18.99; H172 4.74 8.62 18.79; H173 5.77 11.78 17.10; H174 6.32 10.19 17.64; H175 5.94 11.45 18.83; H176 4.19 10.62 15.86; N177 3.46 7.61 16.23; N178 3.13 6.53 17.13; H179 4.18 8.75 16.49; H180 3.73 7.17 15.35; H181 2.19 6.73 17.49; H182 3.74 6.60 17.94", "the path's end": "N134 2.00 8.93 14.42; Si159 1.65 9.32 16.06; H160 2.20 10.67 16.37; H161 0.18 9.34 16.30; C162 4.75 11.39 18.66; C163 5.78 10.41 18.10; C164 6.33 9.53 19.21; C165 6.92 11.18 17.42; N166 5.06 9.53 17.16; H167 4.34 12.02 17.86; H168 3.93 10.85 19.13; H169 5.21 12.05 19.40; H170 6.86 10.12 19.96; H171 5.52 8.98 19.70; H172 7.04 8.79 18.80; H173 6.53 11.77 16.58; H174 7.67 10.49 17.02; H175 7.42 11.86 18.12; H176 4.70 10.08 16.38; N177 2.33 8.20 17.16; N178 2.05 6.80 16.98; H179 5.69 8.86 16.74; H180 3.30 8.34 17.43; H181 1.98 6.57 15.99; H182 1.13 6.61 17.38"}, "run_times": ["search for the lowest product with the learned potential PET-MAD and D3(BJ), 2 runs (182 to 192 atoms): 676 to 765 s each on 16 vCPUs (Intel Xeon).", "first guesses at the step's saddles with the learned potential PET-MAD and D3(BJ), 2 runs (182 to 192 atoms): 577 to 674 s each on 16 vCPUs (AMD EPYC, Intel Xeon).", "relaxations with a learned potential, and not DFT, 3 runs (166 to 182 atoms): 42 to 79 s each on one shared H100.", "checks of the proposed structures with the learned potential PET-MAD and D3(BJ), 3 runs (182 to 192 atoms): 70 to 254 s each on 8 vCPUs (AMD EPYC, Intel Xeon).", "search for the step's paths with the learned potential PET-MAD and D3(BJ) (182 atoms): 7,139 s on 16 vCPUs (AMD EPYC).", "searches for saddles and their ends with a learned potential, and not DFT, 3 runs (182 atoms): 12 to 354 s each on one shared H100.", "single points of a molecule or a capped cluster in HSE06-D3(BJ), ωB97M-V, r²SCAN+rVV10, in a triple-zeta basis, in PySCF, 7 runs (6 to 27 atoms): 22 to 164 s each on 8 vCPUs (AMD EPYC).", "CCSD(T) of a molecule or a capped cluster in a triple-zeta basis, with MP2 in a quadruple-zeta one, in PySCF, 4 runs (21 to 27 atoms): 309 to 1,003 s each on 16 vCPUs (AMD EPYC).", "CCSD(T) of a molecule or a capped cluster in a triple-zeta basis, with MP2 in a quadruple-zeta one, in PySCF, 3 runs (6 to 16 atoms): 12 to 92 s each on 8 vCPUs (AMD EPYC, Intel Xeon)."]}